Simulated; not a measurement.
{"formula": "CoGeS", "space_group": "P2_1/c", "property": "surface energy and band edges", "of": {"face": "(0 0 1)", "termination": "Ge, with S at 0.29 Å beneath it as cut"}, "method": {"name": "r²SCAN on a slab, with HSE06 for the band edges that are marked so", "program": "dft", "known_error": "In our tests on ten faces, ionisation energies were on average 0.4 eV off in HSE06 and 0.8 in r²SCAN, and up to 1.1 and 1.7 too low (MgO), and seven faces' affinities 0.3 and 0.4 eV off on average, and up to 0.9 and 1.2; the surface energy is untested."}, "notes": ["The slab has no spin, so any moment that Co would take up at the face is left out.", "The band edges given are the crystal's own.", "Broken Ge–S bonds may be left dangling, and a face that rebonds can have a far lower energy and other band edges.", "The surface stress is rough: in our test on one face of a metal, it went from 0.8 to 1.9 N/m with the mesh and the thickness.", "The cut breaks 6.2 Co–Ge (2.41 Å), 6.2 Co–S (2.18 Å) and 3.1 Co–Co (2.60 Å) bonds per nm², besides 6.2 Ge–S (3.06 Å) contacts, for the two new faces together.", "The slab is bare and stoichiometric. A learned potential (PET-OMat) chose its cut and starting positions, from which r²SCAN relaxed it, with its middle held. A reconstruction may have been missed."], "caution": "Some of these results are doubtful; see the notes after them.", "structure": {"cell": {"a": 5.699, "b": 5.673, "c": 5.723, "beta": 112.07}, "sites": [["Co", "4e", 0.2082, 0.0106, 0.1983], ["Ge", "4e", 0.3555, 0.6344, 0.1257], ["S", "4e", 0.1534, 0.1296, 0.8191]], "relaxed_in": "r²SCAN", "starting_structure": "a calculated one from the Alexandria database", "slab": {"atoms": 36, "thickness_A": 15.9, "surface_cell": {"a": 5.67, "b": 5.7, "gamma": 90.0}}}, "values": {"surface_energy_J_per_m2": 1.07, "ionisation_energy_eV": 4.87, "electron_affinity_eV": 4.65, "ionisation_energy_hse06_eV": 4.87, "electron_affinity_hse06_eV": 4.44, "work_function_eV": 4.96, "gap_at_face_eV": 0.0, "tensile_surface_stress_averaged_over_directions_N_per_m": 0.1, "outer_atoms_move_out_from_slab_middle_A": {"Ge": -0.4}}, "ground_state": {"method": "r²SCAN", "program": "dft", "energy_above_hull_meV_per_atom": 22, "magnetic_order": "none"}, "notes_on_the_results": {"notes": ["The face has states of its own at the Fermi level. Moments or a larger reconstruction could open a gap and lower the energy.", "The band edges in HSE06 rest on its gap for the crystal, of 0.43 eV. If this gap lies between the filled and the empty d levels of Co, HSE06 may overstate it, since in pyrite it sets such levels over 1 eV farther apart than GW does (Zhang and Jiang, 2021, Front. Chem. 9, 747972).", "HSE06 was run on a mesh that is coarse for a slab with no gap, so its band edges are less sure.", "The remaining notes are on the crystal's structure and ground state.", "Learned potentials relaxed some other structures of this formula and put them higher, and DFT didn't calculate them, so one may still be lower.", "In r²SCAN, a gap as narrow as this crystal's is often half the real one, or less."]}, "run_times": {"this_property": ["The learned potential PET-OMat, first guess at the structure, which DFT may not use (12 atoms): 8 s on 4 vCPUs (AMD EPYC).", "The learned potential PET-OMat, screening and relaxations of candidate slabs, 3 runs (at most 128 atoms): from 62 s (1 face) to 4.4 min (14 faces) on 16 vCPUs (AMD EPYC), summing to 6.9 min.", "r²SCAN relaxation in a fixed cell (24 atoms, 16 k-points, cell with vacuum, 6 steps): 4 s on one H100 GPU.", "r²SCAN relaxation in a fixed cell, 9 runs (cell with vacuum): from 18 s (36 atoms, 16 k-points, 7 steps) to 57 s (36 atoms, 16 k-points, 5 steps) on 16 vCPUs, summing to 4.8 min.", "r²SCAN relaxation in a fixed cell (24 atoms, 16 k-points, cell with vacuum, 6 steps): 55 s on 4 vCPUs (Intel Xeon).", "r²SCAN single point, 8 runs: from 7 s (24 atoms, 16 k-points, cell with vacuum) to 98 s (36 atoms, 100 k-points, cell with vacuum) on 16 vCPUs, summing to 5.6 min.", "r²SCAN single point, 2 runs: 3 s (12 atoms, 1,200 k-points) and 5 s (24 atoms, 100 k-points, cell with vacuum) on one H100 GPU.", "r²SCAN single point, 6 runs: from 20 s (12 atoms, 175 k-points) to 47 s (24 atoms, 25 k-points, cell with vacuum) on 4 vCPUs (Intel Xeon), summing to 3.5 min.", "HSE06 single point with band energies (12 atoms, 96 k-points, bands at 5 k-points): 76 s on 16 vCPUs (Intel Xeon).", "HSE06 single point (12 atoms, 96 k-points): 74 s on 16 vCPUs (AMD EPYC).", "HSE06 single point with band energies (12 atoms, 96 k-points, bands at 5 k-points): 41 s on 16 vCPUs (AMD EPYC).", "r²SCAN single point with band energies, 2 runs (12 atoms, bands at 1 k-point): 14 s (96 k-points) and 16 s (5×5×5 k-mesh) on 4 vCPUs (Intel Xeon).", "r²SCAN single point with band energies (36 atoms, 25 k-points, bands at 28 k-points, cell with vacuum): 39 s on 16 vCPUs (Intel Xeon).", "HSE06 single point, 4 runs (24 atoms, cell with vacuum): from 28 s (9 k-points) to 2.4 min (16 k-points) on 16 vCPUs, summing to 6.0 min.", "Together these used 7.6 vCPU-hours and 11 s of an H100.", "These runs were for 4 cuts of its faces together."]}}